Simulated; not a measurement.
{"series": "Core levels after adsorption of the compounds SiX4 on bare monoclinic ZrO₂(-111)", "what_changes": "the ligands", "about": "These values are gathered from the members' own records, and the series may have further members that aren't given here. A pair of members is compared in the methods that have both. The methods disagree on it if two put it in opposite orders, each by more than any stated margin, and it's otherwise too close to tell if one is within that margin. Signs are counted likewise. A percentage is null where the mean size is within the margin. Agreement between methods doesn't show that they're right.", "quantities": [{"quantity": "Si 2p3/2 binding energy from the clean face's vacuum level, in eV", "methods_and_checks": ["Plane-wave PAW DFT in VASP 6.6.1, as the difference of total energies with and without a core hole, corrected on a surface for the hole's periodic images. Each functional takes the same structure, which r²SCAN+rVV10 in our DFT code relaxed, mostly from a learned potential's proposal. Each element's binding energies are tied to one measured line, so the functionals' agreement on their size shows little, and it's their changes between members that test them. The runs have a frozen core, and on our test molecules r²SCAN's 2p shifts of Al, Si, P and S were on average 6 to 7% larger than all-electron PySCF's, by up to 0.6 eV, and some metals' were off by as large a share or more. A small shift whose initial- and final-state parts nearly cancel can be off by a larger one. A member with unlike atoms of an element gives the sort that its note names. Unless the quantity names an element, that atom can be of another element from one member to the next, as the one that binds comes first. Outside metals each face has its own zero, its vacuum level, so a change of binding energy between faces includes that of their potentials, and spectra wouldn't show it as it stands. Members can differ in their site and coverage, and their own records have the known errors."], "members": [{"member": "SiH4", "note": "2p3/2 of Si in SiH4, bonded to 4 H, and to O of the surface; its sort is unchecked against measurements", "r²SCAN": 105.56, "HSE06": 105.64, "PBEsol": 105.49}, {"member": "SiF4", "note": "2p3/2 of Si in SiF4, bonded to 4 F, and to O of the surface; its sort is unchecked against measurements", "r²SCAN": 108.69, "HSE06": 108.77, "PBEsol": 108.38}, {"member": "SiCl4", "note": "2p3/2 of Si in SiCl4, bonded to 4 Cl, and to O of the surface; its sort is unchecked against measurements", "r²SCAN": 108.15, "HSE06": 108.28, "PBEsol": 107.91}, {"member": "Si(OEt)4", "note": "2p3/2 of Si in Si(OEt)4, bonded to 4 O, and to O of the surface; its sort is unchecked against measurements", "r²SCAN": 108.03, "HSE06": 108.1, "PBEsol": 107.79}], "agreement": {"margin": 0.1, "all methods": {"on_each_member's_sign": {"agree": 4, "disagree": 0}, "on_each_pair's_order": {"agree": 6, "disagree": 0}}, "HSE06 against r²SCAN": {"on_each_member's_sign": {"agree": 4, "disagree": 0}, "on_each_pair's_order": {"agree": 6, "disagree": 0}, "mean_difference": 0.09, "mean_absolute_difference_as_percent_of_the_mean_size": 0.1, "mean_absolute_difference_in_changes_between_members_as_percent_of_their_mean_size": 1.9}, "PBEsol against r²SCAN": {"on_each_member's_sign": {"agree": 4, "disagree": 0}, "on_each_pair's_order": {"agree": 6, "disagree": 0}, "mean_difference": -0.215, "mean_absolute_difference_as_percent_of_the_mean_size": 0.2, "mean_absolute_difference_in_changes_between_members_as_percent_of_their_mean_size": 7.6}}}, {"quantity": "shift of the named atom's line from the free molecule's, in eV", "methods_and_checks": ["Plane-wave PAW DFT in VASP 6.6.1, as the difference of total energies with and without a core hole, corrected on a surface for the hole's periodic images. Each functional takes the same structure, which r²SCAN+rVV10 in our DFT code relaxed, mostly from a learned potential's proposal. Each element's binding energies are tied to one measured line, so the functionals' agreement on their size shows little, and it's their changes between members that test them. The runs have a frozen core, and on our test molecules r²SCAN's 2p shifts of Al, Si, P and S were on average 6 to 7% larger than all-electron PySCF's, by up to 0.6 eV, and some metals' were off by as large a share or more. A small shift whose initial- and final-state parts nearly cancel can be off by a larger one. A member with unlike atoms of an element gives the sort that its note names. Unless the quantity names an element, that atom can be of another element from one member to the next, as the one that binds comes first. Outside metals each face has its own zero, its vacuum level, so a change of binding energy between faces includes that of their potentials, and spectra wouldn't show it as it stands. Members can differ in their site and coverage, and their own records have the known errors."], "members": [{"member": "SiH4", "note": "2p3/2 of Si in SiH4, bonded to 4 H, and to O of the surface; counted from free SiH4's Si bonded to 4 H; its sort is unchecked against measurements", "r²SCAN": -1.54, "HSE06": -1.46, "PBEsol": -1.61}, {"member": "SiF4", "note": "2p3/2 of Si in SiF4, bonded to 4 F, and to O of the surface; counted from free SiF4's Si bonded to 4 F; its sort is unchecked against measurements", "r²SCAN": -3.19, "HSE06": -3.2, "PBEsol": -3.21}, {"member": "SiCl4", "note": "2p3/2 of Si in SiCl4, bonded to 4 Cl, and to O of the surface; counted from free SiCl4's Si bonded to 4 Cl; its sort is unchecked against measurements", "r²SCAN": -2.05, "HSE06": -2.0, "PBEsol": -2.07}, {"member": "Si(OEt)4", "note": "2p3/2 of Si in Si(OEt)4, bonded to 4 O, and to O of the surface; counted from free Si(OEt)4's Si bonded to 4 O; its sort is unchecked against measurements", "r²SCAN": 0.53, "HSE06": 0.56, "PBEsol": 0.44}], "agreement": {"margin": 0.1, "all methods": {"on_each_member's_sign": {"agree": 4, "disagree": 0}, "on_each_pair's_order": {"agree": 6, "disagree": 0}}, "HSE06 against r²SCAN": {"on_each_member's_sign": {"agree": 4, "disagree": 0}, "on_each_pair's_order": {"agree": 6, "disagree": 0}, "mean_difference": 0.0375, "mean_absolute_difference_as_percent_of_the_mean_size": 2.3, "mean_absolute_difference_in_changes_between_members_as_percent_of_their_mean_size": 2.5}, "PBEsol against r²SCAN": {"on_each_member's_sign": {"agree": 4, "disagree": 0}, "on_each_pair's_order": {"agree": 6, "disagree": 0}, "mean_difference": -0.05, "mean_absolute_difference_as_percent_of_the_mean_size": 2.7, "mean_absolute_difference_in_changes_between_members_as_percent_of_their_mean_size": 2.2}}}, {"quantity": "shift from the substrate's own line, of a surface atom that the species has changed, in eV", "methods_and_checks": ["Plane-wave PAW DFT in VASP 6.6.1, as the difference of total energies with and without a core hole, corrected on a surface for the hole's periodic images. Each functional takes the same structure, which r²SCAN+rVV10 in our DFT code relaxed, mostly from a learned potential's proposal. Each element's binding energies are tied to one measured line, so the functionals' agreement on their size shows little, and it's their changes between members that test them. The runs have a frozen core, and on our test molecules r²SCAN's 2p shifts of Al, Si, P and S were on average 6 to 7% larger than all-electron PySCF's, by up to 0.6 eV, and some metals' were off by as large a share or more. A small shift whose initial- and final-state parts nearly cancel can be off by a larger one. A member with unlike atoms of an element gives the sort that its note names. Unless the quantity names an element, that atom can be of another element from one member to the next, as the one that binds comes first. Outside metals each face has its own zero, its vacuum level, so a change of binding energy between faces includes that of their potentials, and spectra wouldn't show it as it stands. Members can differ in their site and coverage, and their own records have the known errors."], "members": [{"member": "SiH4", "note": "1s of surface O bonded to 2 Zr, and to Si of the species; its sort is unchecked against measurements", "r²SCAN": -0.05, "HSE06": -0.09, "PBEsol": -0.07}, {"member": "SiF4", "note": "3d5/2 of surface Zr bonded to 6 O, and to F of the species; its sort is unchecked against measurements", "r²SCAN": 0.18, "HSE06": 0.2, "PBEsol": 0.17}, {"member": "SiCl4", "note": "3d5/2 of surface Zr bonded to 6 O, and to Cl of the species; its sort is unchecked against measurements", "r²SCAN": 0.11, "HSE06": 0.13, "PBEsol": 0.07}, {"member": "Si(OEt)4", "note": "3d5/2 of surface Zr bonded to 6 O, and to O of the species; its sort is unchecked against measurements", "r²SCAN": 0.17, "HSE06": 0.2, "PBEsol": 0.14}], "agreement": {"margin": 0.1, "all methods": {"on_each_member's_sign": {"agree": 2, "disagree": 0, "too_close_to_tell": 2}, "on_each_pair's_order": {"agree": 3, "disagree": 0, "too_close_to_tell": 3}}, "HSE06 against r²SCAN": {"on_each_member's_sign": {"agree": 3, "disagree": 0, "too_close_to_tell": 1}, "on_each_pair's_order": {"agree": 3, "disagree": 0, "too_close_to_tell": 3}, "mean_difference": 0.0075, "mean_absolute_difference_as_percent_of_the_mean_size": 21.6, "mean_absolute_difference_in_changes_between_members_as_percent_of_their_mean_size": 28.0}, "PBEsol against r²SCAN": {"on_each_member's_sign": {"agree": 2, "disagree": 0, "too_close_to_tell": 2}, "on_each_pair's_order": {"agree": 3, "disagree": 0, "too_close_to_tell": 3}, "mean_difference": -0.025, "mean_absolute_difference_as_percent_of_the_mean_size": 19.6, "mean_absolute_difference_in_changes_between_members_as_percent_of_their_mean_size": 13.3}}}]}